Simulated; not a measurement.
{"formula": "CaMg3(CO3)4", "space_group": "R32", "property": "Seebeck coefficient against doping and temperature", "of": {"carriers": "electrons"}, "method": {"name": "Boltzmann equation at a constant relaxation time, on HSE06's bands with spin–orbit coupling, as our own script fitted them to its levels and r²SCAN's", "program": "The DFT code and BoltzTraP2 26.3.1"}, "notes": ["BoltzTraP2 interpolated the bands from 59 k-points that symmetry leaves distinct, and misses further points near the edges by about 1 meV.", "Each mass is that of one parabolic band with as many electrons and the same conductivity or Seebeck coefficient.", "The values without an axis are for grains of all orientations side by side.", "While one sign of carrier conducts, the coefficient depends on how the relaxation time changes with energy, and not on its length. The second set of values has scattering in proportion to the density of states, which in doped crystals missed measurements by more, nearly always falling short, and sometimes had the wrong sign.", "The highest power factor is sought among the dopings of 10¹⁷ to 10²¹ per cm³ that give the coefficient the carriers' own sign, and leave the Fermi level within 0.5 eV of the gap.", "Doping only moves the Fermi level in the static crystal's bands, which is crude at 10²¹ per cm³. Phonon drag and polarons are left out, and whether the crystal can be so doped or so heated isn't calculated.", "The remaining notes are on the crystal's structure and ground state.", "The gap in r²SCAN is typically 20 to 30% too narrow, by our tests."], "caution": "Some of these results are doubtful; see the notes after them.", "structure": {"cell": {"a": 9.507, "c": 7.773}, "sites": [["Ca", "3a", 0, 0, 0], ["Mg", "9d", 0.5438, 0, 0], ["C", "3b", 0, 0, 0.5], ["C", "9e", 0.4553, 0, 0.5], ["O", "9e", 0.5909, 0, 0.5], ["O", "9e", 0.8649, 0, 0.5], ["O", "18f", 0.0106, 0.2088, 0.1826]], "relaxed_in": "r²SCAN", "starting_structure": "a measured one from the Crystallography Open Database"}, "values": {"net_doping_per_cm3": [1e+18, 1e+19, 1e+20, 1e+21], "seebeck_coefficient_microvolt_per_K": {"300 K": [-594, -396, -206, -63], "600 K": [-689, -491, -296, -125], "900 K": [-751, -553, -356, -173]}, "seebeck_coefficient_with_scattering_by_density_of_states_microvolt_per_K": {"300 K": [-536, -339, -154, 2], "600 K": [-622, -424, -228, -48], "900 K": [-680, -482, -285, -99]}, "seebeck_coefficient_by_axis_microvolt_per_K": {"a": {"300 K": [-594, -396, -206, -59], "600 K": [-684, -486, -291, -116], "900 K": [-742, -544, -347, -162]}, "c": {"300 K": [-594, -396, -207, -74], "600 K": [-703, -505, -311, -147], "900 K": [-772, -574, -377, -196]}}, "conductivity_over_relaxation_time_1e18_per_ohm_m_s": {"300 K": [0.019, 0.19, 1.9, 14], "600 K": [0.015, 0.14, 1.4, 11], "900 K": [0.01, 0.1, 1.0, 8.2]}, "conductivity_over_relaxation_time_by_axis_1e18_per_ohm_m_s": {"a": {"300 K": [0.022, 0.21, 2.1, 15], "600 K": [0.016, 0.16, 1.5, 11], "900 K": [0.011, 0.11, 1.0, 8.5]}, "c": {"300 K": [0.015, 0.15, 1.5, 11], "600 K": [0.012, 0.12, 1.2, 9.4], "900 K": [0.0091, 0.091, 0.89, 7.8]}}, "fermi_level_above_the_conduction_band_bottom_eV": {"300 K": [-0.11, -0.05, 0.02, 0.14], "600 K": [-0.29, -0.17, -0.05, 0.1], "900 K": [-0.51, -0.33, -0.15, 0.05]}, "conductivity_mass_in_electron_masses": {"300 K": [1.5, 1.5, 1.5, 2.0], "600 K": [1.9, 1.9, 2.0, 2.6], "900 K": [2.8, 2.8, 2.8, 3.4]}, "seebeck_mass_in_electron_masses": {"300 K": [2.2, 2.2, 2.2, 2.1], "600 K": [2.3, 2.3, 2.3, 2.4], "900 K": [2.5, 2.5, 2.5, 2.5]}, "highest_power_factor_over_relaxation_time_1e10_W_per_m_K2_s": {"300 K": 8.8, "600 K": 18, "900 K": 25}, "doping_at_that_power_factor_per_cm3": {"300 K": 2e+20, "600 K": 5e+20, "900 K": 1e+21}, "seebeck_coefficient_at_that_power_factor_microvolt_per_K": {"300 K": -149, "600 K": -168, "900 K": -176}, "gap_of_these_bands_eV": 7.03}, "ground_state": {"method": "r²SCAN", "program": "dft", "energy_above_hull_meV_per_atom": 5, "magnetic_order": "none"}, "notes_on_the_results": {"notes": ["The bands are r²SCAN's, corrected by a fit to HSE06's own levels at 36 k-points. Near the edges the fit misses a point that is left out of it by about 4 meV, on average.", "The bands have a gap of 7.03 eV, against a gap of 5.69 eV in r²SCAN with spin–orbit coupling.", "Within 0.3 eV of their bottom, the conduction bands have minima at a point near k = (0, 0, 0.71) (2 valleys) and at a point near k = (0.01, 0, 0.81) (2 valleys, 0.26 eV higher). Here k is in the reciprocal axes of the conventional cell. Valleys with a barrier of under 15 meV between them count as one."], "on_the_method": {"known_error": "In our only tests with gaps over 1 eV in r²SCAN, on three oxides and TiCoSb, whose gaps reach 2.2 eV, it fell short of all 14 measured coefficients, typically by a third."}}, "run_times": {"this_property": ["r²SCAN+SOC single point with band energies, 3 runs (20 atoms, 54 k-points): from 14 s (bands at 6 k-points) to 37 s (bands at 59 k-points) on 16 vCPUs (AMD EPYC), summing to 77 s.", "Gaussian-process model of a hybrid's correction to the bands, 3 runs: 1 s each on 4 vCPUs (Intel Xeon), summing to 3 s.", "HSE06+SOC single point with band energies, 2 runs (20 atoms, 3×3×3 k-mesh, light settings): 3.8 min (bands at 12 k-points) and 5.1 min (bands at 18 k-points) on 16 vCPUs (AMD EPYC).", "BoltzTraP2, band interpolation and Boltzmann transport (20 atoms, 24 bands, 59 irreducible k-points): 10 s on 4 vCPUs (Intel Xeon).", "BoltzTraP2, band interpolation and search for valleys (20 atoms, 24 bands, 59 irreducible k-points): 2 s on 4 vCPUs (Intel Xeon).", "Together these used 2.7 vCPU-hours."]}}